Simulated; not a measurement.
{"formula": "OsB2", "space_group": "Pmmn", "property": "Seebeck coefficient against doping and temperature", "of": {"carriers": "holes"}, "method": {"name": "Boltzmann equation at a constant relaxation time, on r²SCAN's bands with spin–orbit coupling", "program": "Our DFT code and BoltzTraP2 26.3.1", "known_error": "In our tests on six undoped semimetals at 300 K, it had the wrong sign in four, and missed the measured coefficients by 9 to 177 μV/K. In later tests with our DFT code on ScAs and WSi₂, whose bands overlap by over 1 eV, it had the right signs, and missed their small coefficients by up to 7 μV/K. Our only test on a doped crystal whose bands overlap by over 0.1 eV in r²SCAN was Cu₃SbSe₄, which is really a semiconductor, and there it missed measured coefficients by up to 340 μV/K."}, "notes": ["Each mass is that of one parabolic band with as many holes and the same conductivity or Seebeck coefficient. Those are of the holes alone, and count the undoped crystal's own among them.", "The values without an axis are for grains of all orientations side by side.", "While one sign of carrier conducts, the coefficient depends on how the relaxation time changes with energy, and not on its length. The second set of values has scattering in proportion to the density of states, which in doped crystals missed measurements by more, nearly always falling short, and sometimes had the wrong sign. Among undoped semimetals it had the measured sign in CoSi, NbP, NbAs, TaAs and ScAs, but on r²SCAN's bands not in Fe₂VAl.", "Doping only moves the Fermi level in the static crystal's bands, which is crude at 10²¹ per cm³. Phonon drag and polarons are left out, and whether the crystal can be so doped or so heated isn't calculated."], "caution": "Some of these results are doubtful; see the notes after them.", "structure": {"origin_choice": 2, "cell": {"a": 2.876, "b": 4.683, "c": 4.075}, "sites": [["Os", "2a", 0.25, 0.25, 0.1561], ["B", "4e", 0.25, 0.0557, 0.6388]], "relaxed_in": "r²SCAN", "starting_structure": "a measured one from the Crystallography Open Database"}, "values": {"net_doping_per_cm3": [1e+18, 1e+19, 1e+20, 1e+21], "seebeck_coefficient_microvolt_per_K": {"300 K": [-2, -2, -2, -2], "600 K": [-4, -4, -4, -3], "900 K": [-6, -6, -6, -4]}, "seebeck_coefficient_with_scattering_by_density_of_states_microvolt_per_K": {"300 K": [3, 3, 3, 3], "600 K": [7, 7, 7, 7], "900 K": [11, 11, 11, 10]}, "seebeck_coefficient_by_axis_microvolt_per_K": {"a": {"300 K": [-1, -1, -1, -1], "600 K": [-2, -2, -2, 0], "900 K": [-2, -2, -1, 1]}, "b": {"300 K": [2, 2, 2, 1], "600 K": [3, 3, 3, 2], "900 K": [3, 3, 3, 3]}, "c": {"300 K": [-8, -8, -8, -7], "600 K": [-15, -15, -14, -13], "900 K": [-20, -20, -19, -17]}}, "conductivity_over_relaxation_time_1e18_per_ohm_m_s": {"300 K": [400, 400, 400, 390], "600 K": [400, 400, 400, 390], "900 K": [400, 400, 400, 400]}, "conductivity_over_relaxation_time_by_axis_1e18_per_ohm_m_s": {"a": {"300 K": [340, 340, 340, 340], "600 K": [340, 340, 340, 340], "900 K": [350, 350, 350, 350]}, "b": {"300 K": [460, 460, 460, 460], "600 K": [460, 460, 460, 460], "900 K": [460, 460, 460, 460]}, "c": {"300 K": [390, 390, 390, 370], "600 K": [390, 390, 390, 370], "900 K": [400, 400, 400, 380]}}, "undoped_seebeck_coefficient_microvolt_per_K": {"300 K": -2, "600 K": -4, "900 K": -6}, "undoped_seebeck_coefficient_with_scattering_by_density_of_states_microvolt_per_K": {"300 K": 3, "600 K": 7, "900 K": 11}, "undoped_seebeck_coefficient_by_axis_microvolt_per_K": {"a": {"300 K": -1, "600 K": -2, "900 K": -2}, "b": {"300 K": 2, "600 K": 3, "900 K": 3}, "c": {"300 K": -8, "600 K": -15, "900 K": -20}}, "undoped_conductivity_over_relaxation_time_1e18_per_ohm_m_s": {"300 K": 400, "600 K": 400, "900 K": 400}, "undoped_conductivity_over_relaxation_time_by_axis_1e18_per_ohm_m_s": {"a": {"300 K": 340, "600 K": 340, "900 K": 350}, "b": {"300 K": 460, "600 K": 460, "900 K": 460}, "c": {"300 K": 390, "600 K": 390, "900 K": 400}}, "undoped_carriers_of_each_sign_per_cm3": {"300 K": 4.6e+21, "600 K": 4.6e+21, "900 K": 4.7e+21}, "fermi_level_below_the_valence_band_top_eV": {"300 K": [1.33, 1.33, 1.33, 1.38], "600 K": [1.33, 1.33, 1.33, 1.38], "900 K": [1.33, 1.33, 1.34, 1.38]}, "conductivity_mass_in_electron_masses": {"300 K": [0.57, 0.57, 0.57, 0.59], "600 K": [0.57, 0.57, 0.58, 0.59], "900 K": [0.58, 0.58, 0.58, 0.6]}, "seebeck_mass_in_electron_masses": {"300 K": [0.66, 0.66, 0.67, 0.68], "600 K": [0.67, 0.67, 0.67, 0.68], "900 K": [0.68, 0.68, 0.68, 0.7]}, "overlap_of_these_bands_eV": 2.44}, "ground_state": {"method": "r²SCAN", "program": "our DFT code", "energy_above_hull_meV_per_atom": 0, "magnetic_order": "none"}, "notes_on_the_results": {"notes": ["The undoped crystal's own electrons and holes change the coefficient by 10 μV/K or more up to 10²¹ per cm³ at 300 K, up to 10²¹ at 600 K and up to 10²¹ at 900 K, and the second set's often at heavier doping and lower temperature too. Those values, of which some even have their sign reversed, hang on the overlap, and on giving electrons and holes the same relaxation time. r²SCAN can close a real gap. HSE06 gives these bands no gap.", "The bands have an overlap of 2.44 eV, against an overlap of 2.51 eV without spin–orbit coupling. A narrow gap or an overlap can change much with the method, and these results with it.", "Within 0.3 eV of their top, the valence bands have maxima at a point near k = (0.43, 0, 0) (2 valleys). Here k is in the reciprocal axes of the conventional cell. Valleys with a barrier of under 15 meV between them count as one.", "BoltzTraP2 interpolated the bands from 633 k-points that symmetry leaves distinct, and misses further points in and around the overlap by about 8 meV.", "If the real crystal has a gap, even HSE06 may leave it too narrow or closed, since the structure was relaxed without one, which can move the bonds that set it.", "The undoped values hang on the overlap, and the coefficient above all on the assumption that electrons and holes have the same relaxation time. At 300, 600 and 900 K the two sets disagree even in its sign, so the bands alone don't settle it.", "No doping that was calculated gives the coefficient the carriers' own sign, so they have no power factor.", "The remaining notes are on the crystal's structure and ground state.", "Only estimates put some other structures of this formula higher, so one may still be lower. They rest partly on a stored DFT result in VASP's r²SCAN, shifted by a fit to the scale of our DFT code's r²SCAN, and partly on a structure that a learned potential relaxed, and DFT didn't."]}, "run_times": {"this_property": ["Our DFT code, r²SCAN+SOC single point with band energies, 3 runs (6 atoms, 840 k-points): from 7 s (bands at 252 k-points) to 17 s (bands at 293 k-points) on 16 vCPUs, summing to 35 s.", "BoltzTraP2, band interpolation and Boltzmann transport (6 atoms, 6 bands, 633 irreducible k-points): 14 s on 4 vCPUs (AMD EPYC).", "BoltzTraP2, band interpolation and search for valleys (6 atoms, 6 bands, 633 irreducible k-points): 9 s on 4 vCPUs (AMD EPYC).", "Together these used 11 vCPU-minutes."]}}